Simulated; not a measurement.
{"formula": "CdGeAs2", "space_group": "I-42d", "property": "the elastic constants, and the bulk, shear and Young's moduli", "method": {"name": "small strains, starting from the crystal as relaxed in revPBE+D3", "program": "our DFT code", "run_in": "revPBE+D3", "as_run": ["Our DFT code strained the relaxed crystal, in revPBE+D3."], "in_general": "The cell is strained slightly along each independent direction, its atoms are relaxed, and the elastic constants are read from the stresses, in the ground state's own method and magnetic order. The moduli are Hill's means for a dense polycrystal at 0 K. They say how a perfect crystal gives at first, and nothing of when it yields or breaks. Our DFT code, VASP or ABINIT gives the forces and stresses, and our own scripts fit the constants to them. Outside our DFT code they also relax the atoms, and they correct VASP's stress for its cutoff."}, "notes": ["Our DFT code strained the relaxed crystal, in revPBE+D3."], "values": {"bulk_modulus_in_GPa": 61, "shear_modulus_in_GPa": 27, "Young's_modulus_in_GPa": 70}, "structure": {"cell": {"a": 5.952, "c": 11.2}, "sites": [["Cd", "4a", 0, 0, 0], ["Ge", "4b", 0, 0, 0.5], ["As", "8d", 0.2768, 0.25, 0.125]], "relaxed_in": "revPBE+D3", "starting_structure": "a calculated one from the Materials Project"}, "notes_on_the_results": {"notes": ["Elastic constants in GPa (atoms relaxed under strains of about 1%, x along a and y in the plane of a and b): C₁₁ = 87.7, C₁₂ = 48.7, C₁₃ = 50.5, C₃₃ = 76.1, C₄₄ = 37.8, C₆₆ = 35.5.", "A polycrystal, by Hill's mean: bulk modulus 61.1 GPa, shear modulus 26.9 GPa, Young's modulus 70.4 GPa, Poisson's ratio 0.31."]}, "run_times": {"this_calculation": ["Our DFT code, revPBE+D3 relaxation in a fixed cell for the elastic constants, 4 runs (8 atoms, 12×12×12 k-mesh): from 65 s (4 steps) to 2.2 min (7 steps) on 16 vCPUs, summing to 7.1 min."]}}